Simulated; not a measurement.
{"film": "amorphous In–Ga–Zn oxide (In:Ga:Zn = 2:1:1)", "defect": "one H in an oxygen vacancy", "method": "Plane-wave PAW DFT in VASP 6.6.1, with the potentials In_d, Ga_d_GW, Zn, O and H, at 450 eV, in a periodic amorphous cell of about 72 metal atoms, made self-consistent at the one k-point (¼, ¼, ¼). Each run begins with a rough one in PBEsol, which in a charged cell gives a BRMIX warning, as it starts from neutral atoms. Every run is a single point at a structure that r²SCAN relaxed in our DFT code, in a cell that a learned potential had quenched. A defect's structure is a minimum from a search about one site. It needn't be the lowest there, nor its charge the stable one. The cell has one defect for about 100 O, and a uniform background cancels any charge. Its O are matched to the perfect film's by the least movement, which also names any vacant site, and a distance from the defect is from the nearest of that site and its H. r²SCAN and LAK are meta-GGAs, and HSE06 is a screened hybrid. A quadrupole coupling, as NMR sees it, is C_Q = eQV_zz/h, where V_zz is the largest principal value in size of the electric field gradient at the nucleus, with the atoms at rest and no spin. η is that tensor's asymmetry, from 0 to 1, and near 1 the sign of C_Q means little. Q is 2.85783 for ²H, −25.58 for ¹⁷O, 772 for ¹¹⁵In, 107 for ⁷¹Ga and 122 for ⁶⁷Zn, in mb (Pyykkö, Mol. Phys. 116, 1328, 2018), the last good to 8%. The cores are frozen, so their polarisation is left out. The atoms described are any H, any hydroxyl's O, the nearest metal to any H on metal and, where electrons are trapped, the nearby metal or pair of metals whose spheres gain most s electrons in r²SCAN. Beside an H, those must also match the metals that hold the electrons in our DFT code. If that leaves no O or no metal, the most changed one is added, which is that within 4 Å whose 1s level the defect moves most, up or down. In, Ga and Zn count as bonded to O within 2.65, 2.35 and 2.5 Å, and to H within 2.45, 2.2 and 2.25, and H to O within 1.3.", "film's_making": "The film is modelled by 8 cubic, periodic and stoichiometric cells of 171 atoms, with no surface and no hydrogen of their own. A learned potential cooled each from a melt, at 10 K/ps from 1,900 to 700 K, at no pressure. r²SCAN relaxed the cells to zero pressure, though a cube keeps a shear stress of about 1 GPa, and aged them: it put a vacancy (neutral, and +2) or a proton at each O, or a hydride beside each metal atom, relaxed, undid that and relaxed again, and kept any form that was over 0.04 eV lower with no O–O or metal–metal bond. A wider search can still find lower ones. A sputtered or ALD film isn't made so, and its structure may differ.", "known_errors": "Against PySCF's r²SCAN with all electrons in 11 small molecules, the gradients at In, Ga and Zn were on average 10 to 12% too small with the usual potentials, and 2 to 4% with semicore ones, which free the next s and p shells. With either they were about 4% too small at O, and 3% too large at H. In four cells of amorphous InGaZnO₄, semicore potentials raised In's by 10%, Ga's by 9% and Zn's by 4%. No value here is corrected for that. In five defects' cells with the usual potentials, a cutoff of 600 eV or four k-points moved an element's in r²SCAN by under 1% on average. No larger cell was tried, and no second code has repeated a film.", "lab_check": "Against seven measured couplings of Zn, Ga and O in crystalline oxides and hydroxides, r²SCAN's median miss was 20%, which misses our bar of 15%, LAK's 20% and HSE06's 18%. r²SCAN's were 20 to 26% too small at three Ga, 43% at the one Zn, and up to 17% too large at three O. With semicore potentials, which we tried afterwards, its median miss was 18%. We found none at In or H, or in a film.", "series": "Quadrupole couplings: single H atoms in oxygen vacancies in amorphous In–Ga–Zn oxide (In:Ga:Zn = 2:1:1)", "cell": {"name": "cell 1, site 74", "atoms_with_no_defect": "In36 Ga18 Zn18 O99", "side_Å": 13.07, "film's_density_g/cm³": 6.1}, "charge": "+1", "hydrogen_is": "H on metal", "metals_about_the_vacant_site_in_the_perfect_film": "In2Zn2", "atoms_within_4_Å_of_the_defect_or_described_below,_by_their_numbers_in_this_cell,_xyz_in_Å": "the vacant site: -0.18 0.24 -0.32; H 170: 0.00 0.00 0.00; Zn 69: -0.95 -1.35 0.10; Zn 58: -0.25 1.01 1.48; In 14: 1.15 0.28 -2.25; O 83: -1.85 -1.09 -1.72; In 4: -2.22 1.05 -1.66; O 109: -0.42 1.76 -2.46; O 142: 1.67 1.47 1.56; O 77: -2.55 1.47 0.35; O 148: -0.30 -0.45 2.85; O 74: 2.27 1.72 -1.18; O 89: -2.53 -1.37 1.22; O 116: 1.91 -1.71 -1.88; O 117: 2.60 -1.33 1.36; O 166: -0.46 -3.32 0.23; Ga 38: 1.97 2.81 0.30; Ga 53: 3.16 0.39 1.36; Zn 64: 1.36 -1.48 2.85; O 123: -1.06 2.51 2.37; O 158: 0.42 -0.77 -3.95; O 168: 0.66 4.01 0.01", "nuclei": [{"nucleus": "²H of atom 170", "is": "an H on metal", "neighbours_(and_how_many_O_each_metal_has)": "Zn at 1.65 Å (3 O), Zn at 1.81 Å (3 O); nearest O at 2.72 and 2.75 Å", "C_Q_MHz": {"r²SCAN": 0.04, "LAK": 0.041, "HSE06": 0.041}, "η": {"r²SCAN": 0.93, "LAK": 0.94, "HSE06": 0.97}}, {"nucleus": "¹⁷O of atom 109", "is": "the most changed O within 4 Å", "neighbours_(and_how_many_O_each_metal_has)": "Ga at 1.85 Å (4 O), In at 2.10 Å (5 O), In at 2.17 Å (5 O)", "from_the_defect_Å": 2.63, "in_the_perfect_film": "Ga at 1.80 Å (4 O), In at 2.10 Å (5 O), In at 2.19 Å (6 O)", "moved_from_there_Å": 0.15, "in_the_perfect_film_in_r²SCAN": {"C_Q_MHz": 5.45, "η": 0.61}, "C_Q_MHz": {"r²SCAN": 6.12, "LAK": 5.73, "HSE06": 6.37}, "η": {"r²SCAN": 0.46, "LAK": 0.48, "HSE06": 0.46}}, {"nucleus": "⁶⁷Zn of atom 69", "is": "the nearest metal to an H on metal", "neighbours": "O at 1.94, 2.04 and 2.06 Å; H at 1.65 Å; nearest metal Zn at 2.82 Å", "from_the_defect_Å": 1.65, "in_the_perfect_film": "O at 1.91, 1.96, 2.00 and 2.08 Å; nearest metal In at 2.94 Å", "moved_from_there_Å": 0.12, "in_the_perfect_film_in_r²SCAN": {"C_Q_MHz": -21.6, "η": 0.93}, "C_Q_MHz": {"r²SCAN": -15.4, "LAK": -15.8, "HSE06": -16.3}, "η": {"r²SCAN": 0.67, "LAK": 0.66, "HSE06": 0.65}}], "other_atoms_within_4_Å": {"columns": "the atom (and its neighbours), its distance from the defect in Å, C_Q in MHz in the perfect film in r²SCAN, the same here in r²SCAN, LAK and HSE06, and η here in r²SCAN", "rows": ["Zn 58 (3 O and 1 H, was 4 O) 1.81 -15.5 -15.0 -15.4 -15.6 0.86", "In 14 (5 O, was 6 O) 2.34 -139 319 316 337 0.51", "O 83 (In2GaZn) 2.56 1.17 1.52 1.47 -1.59 0.98", "In 4 (5 O) 2.57 141 -186 -185 -197 0.61", "O 142 (Ga2Zn) 2.72 3.79 4.28 3.96 4.45 0.76", "O 77 (In3) 2.75 5.44 3.70 3.50 3.94 0.92", "O 148 (Ga2Zn2) 2.91 1.77 1.73 1.65 1.80 0.60", "O 74 (In2Ga) 2.98 4.44 4.79 4.39 5.06 0.57", "O 89 (InGaZn) 3.12 3.78 3.50 3.30 3.66 0.89", "O 116 (In2Ga) 3.18 5.16 5.48 5.15 5.72 0.09", "O 117 (InGaZn) 3.22 4.45 4.46 4.17 4.61 0.55", "O 166 (In3Zn) 3.36 3.84 3.80 3.58 3.97 0.06", "Ga 38 (4 O) 3.40 -14.4 -16.2 -16.2 -16.8 0.83", "Ga 53 (4 O) 3.46 18.9 18.3 18.5 19.2 0.23", "Zn 64 (4 O) 3.49 13.7 12.5 12.6 12.6 0.55", "O 123 (InGaZn) 3.61 5.44 5.30 4.92 5.53 0.52", "O 158 (In2Zn) 3.81 1.86 2.35 2.19 2.48 0.74", "O 168 (InGaZn) 3.88 4.16 4.22 3.88 4.43 0.90"]}, "run_times": ["r²SCAN ground state, with core levels and field gradients, in VASP, 2 runs (171 atoms): 657 to 750 s each on 16 vCPUs (AMD EPYC).", "LAK ground state, with core levels and field gradients, in VASP (171 atoms): 908 s on 16 vCPUs (Intel Xeon).", "HSE06 ground state, with core levels and field gradients, in VASP (171 atoms): 2,841 s on 16 vCPUs (AMD EPYC)."]}